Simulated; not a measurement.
{"formula": "KPdSb2", "space_group": "R3m", "property": "electric field gradients and quadrupole couplings", "method": {"name": "r²SCAN+rVV10", "program": "our DFT code", "known_error": "In our tests on 74 crystals, 83 quadrupole couplings of various elements lay typically 10% from the measured ones, and within 25% four times in five, though small ones can be far off."}, "notes": ["The gradients are for atoms at rest. Vzz is the tensor's principal value of largest size. A coupling is the size of eQVzz/h, for the isotope's tabulated quadrupole moment Q (Stone, IAEA, INDC(NDS)-0833, 2021). A site's number counts its element's sites in the structure's order.", "Spin–orbit coupling is left out, which can move the gradients at and beside Sb. In our tests it moved some heavy elements' by next to nothing, and Bi's in Bi₂Se₃ by over half.", "The gradient at Pd is what is left of large parts that cancel. In our repeats of gradients over 0.3 × 10²¹ V/m² that passed our other checks, our DFT code's and VASP's sizes differed by over a quarter at 3 of 36 sites of Pd and 12 of 55 of Pt."], "caution": "Some of these results are doubtful; see the notes after them.", "structure": {"cell": {"a": 4.252, "c": 21.926}, "sites": [["K", "3a", 0, 0, 0], ["Pd", "3a", 0, 0, 0.1707], ["Sb", "3a", 0, 0, 0.554], ["Sb", "3a", 0, 0, 0.7854]], "relaxed_in": "r²SCAN+rVV10", "starting_structure": "a calculated one from the Alexandria database"}, "values": {"sites": {"K": {"Vzz_1e21_V_per_m2": -1.54, "asymmetry": 0.0, "isotope": "39K", "quadrupole_coupling_size_MHz": 2.24, "highest_NQR_line_MHz": 1.12}, "Pd": {"Vzz_1e21_V_per_m2": 1.29, "asymmetry": 0.0, "isotope": "105Pd", "quadrupole_coupling_size_MHz": 20.5, "highest_NQR_line_MHz": 6.16}, "Sb1": {"Vzz_1e21_V_per_m2": 1.51, "asymmetry": 0.0, "Vzz_axis": "along c", "isotope": "121Sb", "quadrupole_coupling_size_MHz": 19.8, "highest_NQR_line_MHz": 5.94}, "Sb2": {"Vzz_1e21_V_per_m2": 1.12, "asymmetry": 0.0, "Vzz_axis": "along c", "isotope": "121Sb", "quadrupole_coupling_size_MHz": 14.7, "highest_NQR_line_MHz": 4.42}}}, "ground_state": {"method": "r²SCAN+rVV10", "program": "our DFT code", "energy_above_hull_meV_per_atom": 51, "magnetic_order": "none"}, "notes_on_the_results": {"notes": ["By Löwdin's projections, Sb1's p orbital along the axis of Vzz holds 1.20 electrons, and the two across it 1.18 each on average; Sb2's p orbital along the axis of Vzz holds 1.21 electrons, and the two across it 1.17 each on average. These counts move charge from anions to cations, so they compare only between sites with like neighbours, and to about 0.03 electron. In our tests an imbalance of under 0.2 electron followed the gradient poorly.", "At K and Pd, a coarser mesh of k-points may change the gradient by up to a quarter, or by 0.04 × 10²¹ V/m² where it is small."]}, "run_times": {"this_property": ["Our DFT code, r²SCAN+rVV10 single point with electric field gradients, 2 runs (4 atoms): 11 s (4,000 k-points) and 31 s (8,788 k-points) on 16 vCPUs (Intel Xeon).", "Our DFT code, r²SCAN+rVV10 single point (4 atoms, 2,048 k-points): 17 s on 4 vCPUs (AMD EPYC).", "Together these used 12 vCPU-minutes."]}}